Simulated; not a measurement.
{"formula": "MgCd7Te8", "space_group": "F-43m", "property": "barrier to an atom's migration", "of": {"atom": "Te", "mechanism": "interstitial", "path": "the easiest that leads in all three directions"}, "method": {"name": "r²SCAN+rVV10 in a supercell, on paths from nudged elastic bands in the learned potential PET-MAD", "program": "The DFT code, with UPET 0.3.1 and ASE 3.30 for the paths", "known_error": "For insulators' own interstitials we have compared only four barriers with measurements, and plain r²SCAN was 0.2 to 0.4 eV too low for F in three fluorites, and 0.06 for Ag in AgBr."}, "notes": ["The barrier is the least energy, above the lowest form of one isolated interstitial, at which the hops that were found join into one network in three directions. The energy to make the interstitial, its binding to other defects, and zero-point motion are left out.", "The supercell has 64 atoms and repeats every 13.0 Å, with the crystal's lattice held. The supercell is neutral, but its interstitial may pass charge to the crystal's bands, and a real one may be charged.", "The limiting hop is that of DFT's path, and needn't be the one that sets the potential's own barrier.", "For such a defect a potential can be much farther from DFT than for a simple ion in a salt.", "An element's sites are numbered in the order in which the structure lists them.", "Fixed settings of the search for hops, unless a run says otherwise: BFGS relaxes the defect's forms to 0.015 eV/Å or for 150 steps, whichever comes first. A band starts with 5 to 9 images between its ends, and has springs of 1 eV/Å² and the improved tangent. FIRE moves it to 0.3 eV/Å or for 25 steps, and then, with its top image climbing and looser limits for the others, to 0.04 eV/Å or for 80 steps. A band that passes a resting place is split there. A top image that hasn't settled is then moved on its own, by BFGS. A hop is given up if its ends relax to other places, if over 0.12 eV/Å is left on its top image, or if an atom jumps over 2.2 Å between images. In a larger cell BFGS relaxes each form and saddle to 0.01 eV/Å or for 110 steps, with a saddle kept from moving along its band. Any band still running 120 minutes into the search is stopped, and so is any relaxation at 180 minutes.", "Fixed settings of DFT's correction of a hop: it takes up to 10 quasi-Newton steps, which start from the potential's force constants and move no atom over 0.2 Å. They end once the next is predicted to change the energy by under 0.02 eV, or 0.06 after the last that is allowed, and that change is added. A saddle whose first forces reach 0.15 eV/Å (rms) is also tested by a step off it, if any step is left.", "The values leave out spin–orbit coupling.", "The remaining notes are on the crystal's structure and ground state.", "The gap in r²SCAN+rVV10 is typically 20 to 30% too narrow, by our tests.", "With spin–orbit coupling a gap in r²SCAN+rVV10 is usually too narrow, so it needn't be nearer the real one than the gap without."], "caution": "Some of these results are doubtful; see the notes after them.", "structure": {"cell": {"a": 13.013}, "sites": [["Mg", "4a", 0, 0, 0], ["Cd", "4b", 0.5, 0.5, 0.5], ["Cd", "24g", 0.0007, 0.25, 0.25], ["Te", "16e", 0.1236, 0.1236, 0.1236], ["Te", "16e", 0.625, 0.625, 0.625]], "relaxed_in": "r²SCAN+rVV10", "starting_structure": "an ordered model of a disordered alloy, made by putting other elements into a structure from the Materials Project or the Crystallography Open Database and relaxing it with the learned potential PET-OMat"}, "values": {"barrier_in_all_three_directions_eV": 0.53, "hops_calculated_in_DFT": [{"between": "form A and form D", "atoms_move_by_Å": [1.8, 1.46, 1.44], "saddle_above_the_lowest_form_eV": 0.26}, {"between": "form C and form C", "atoms_move_by_Å": [1.78, 1.45, 1.45], "saddle_above_the_lowest_form_eV": 0.31}, {"between": "form C and form C", "atoms_move_by_Å": [1.84, 1.48, 1.48], "saddle_above_the_lowest_form_eV": 0.33}, {"between": "form A and form A", "atoms_move_by_Å": [2.05, 0.77], "saddle_above_the_lowest_form_eV": 0.37}, {"between": "form A and form B", "atoms_move_by_Å": [1.94, 0.9], "saddle_above_the_lowest_form_eV": 0.48}, {"between": "form C and form C", "atoms_move_by_Å": [2.0, 0.79], "saddle_above_the_lowest_form_eV": 0.53}, {"between": "form B and form B", "atoms_move_by_Å": [2.02, 1.53, 1.53], "saddle_above_the_lowest_form_eV": 0.55}, {"between": "form C and form D", "atoms_move_by_Å": [2.03, 0.78], "saddle_above_the_lowest_form_eV": 0.55}, {"between": "form D and form D", "atoms_move_by_Å": [2.01, 0.81], "saddle_above_the_lowest_form_eV": 0.55}, {"between": "form B and form B", "atoms_move_by_Å": [1.6, 1.4, 1.4], "saddle_above_the_lowest_form_eV": 0.64}], "energy_above_the_lowest_form_eV": {"form A": 0.0, "form C": 0.22, "form D": 0.23, "form B": 0.37}, "neighbours_of_the_atom_that_moves_farthest": {"at_the_limiting_saddle": "2 Cd at 2.77 to 2.83 Å and 1 Te at 2.69 Å", "nearest_other_atom_there": "Te at 3.87 Å", "nearest_Cd_there_had_they_not_moved": "2.26 to 2.38 Å"}, "by_the_learned_potential_alone": {"barrier_in_all_three_directions_without_size_correction_eV": 0.41, "energies_along_the_limiting_hop_without_size_correction_eV": [0.19, 0.22, 0.34, 0.44, 0.34, 0.23, 0.19], "limiting_hop_bows_by_Å": 0.5}}, "ground_state": {"method": "r²SCAN+rVV10", "program": "dft", "energy_above_hull_meV_per_atom": 1, "magnetic_order": "none"}, "notes_on_the_results": {"notes": ["The potential's own values, the hops' lengths and the neighbours at the saddle come from structures that the learned potential PET-MAD relaxed and DFT didn't. The potential was trained on r²SCAN.", "As the potential relaxes it in this supercell, without DFT, the interstitial can rest in several forms. Form A is a pair of Te atoms 2.79 Å apart, in place of one on a site of Te1. Form B, which is 0.14 eV higher, is a pair of Te atoms 2.79 Å apart, in place of one on a site of Te1. Form C, which is 0.19 eV higher, is a pair of Te atoms 2.79 Å apart, in place of one on a site of Te2. Form D, which is 0.20 eV higher, is a pair of Te atoms 2.79 Å apart, in place of one on a site of Te2.", "For the lowest interstitial, the limiting saddle, the other forms and the other saddles, DFT's energy is that of a structure which the potential relaxed and DFT didn't, since DFT's forces on it were already small.", "The barrier isn't corrected for the strain between the defect and its periodic copies, which is often worth 0.1 eV. The potential's correction, from a cell of 256 atoms (22.5 Å), wasn't applied, since the potential is too far from r²SCAN+rVV10 here.", "The interstitial and the saddle were both started with a spin, and ended with none.", "On the potential's interstitial and saddle, r²SCAN+rVV10 found forces of 0.04 eV/Å (rms), so small that the energy to be gained by relaxing was only estimated.", "The easiest path, which crosses the crystal along ⟨110⟩, or along a like direction in a separate row, takes 0.26 eV, by a calculation that rests partly on structures which only the potential relaxed.", "In the supercell the potential has 0.31 eV for the saddle that limits its own easiest path, and on the same structures, with no atom moved, a second potential, PET-OMat, has 0.26 eV.", "The search follows a limited number of forms and hops, and can miss a lower path. Of 40 candidate hops, 21 were followed to a saddle, and 10 of those proved to be several hops in a row.", "The remaining notes are on the crystal's structure and ground state.", "The ground state's band edges weren't searched for again with spin–orbit coupling, so its gap with that may be too wide."]}, "run_times": {"this_property": ["The learned potential PET-MAD, relaxations and nudged elastic bands for an interstitial's hops (65 atoms, at least 21 paths, minima and saddles relaxed again with 257 atoms): 25 min on 16 vCPUs (Intel Xeon).", "The learned potential PET-MAD, finite-difference Hessian to precondition DFT's steps, 14 runs (65 atoms): 38 to 68 s each on 4 vCPUs, summing to 12 min.", "r²SCAN+rVV10 single point, 14 runs (65 atoms, 1 k-point, spin-polarised): 32 to 45 s each on 16 vCPUs (AMD EPYC), summing to 9.3 min.", "Together these used 10 vCPU-hours."]}}